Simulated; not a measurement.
{"formula": "C26H46O4", "space_group": "P-1", "property": "Bader charges", "method": {"name": "r²SCAN+rVV10, with Bader's analysis of the density", "program": "our DFT code", "known_error": "In our tests on over 100 crystals, our DFT code's and VASP's mean charges of an element differed by 0.01 e in the median, and by about 0.3 e at most, in perchlorates, where our DFT code's match a calculation with all the electrons."}, "notes": ["Sites are numbered by element in the order of the structure's list, and are given only where an element's atoms differ by 0.05 e or more.", "A Bader charge is not an oxidation state: in a salt it's usually smaller, and in an alloy it also counts how the atoms share the space.", "Our own script averages the atoms' charges, and gives any maximum of the density on a bond between two like atoms of a non-metal or metalloid to those atoms.", "The remaining notes are on the crystal's structure and ground state.", "In a crystal of molecules, the gap in r²SCAN+rVV10 was typically 35 to 45% narrower than by G₀W₀ in our tests."], "structure": {"cell": {"a": 6.396, "b": 8.581, "c": 11.227, "alpha": 106.98, "beta": 91.86, "gamma": 95.55}, "sites": [["C", "2i", 0.01, 0.4268, 0.301], ["C", "2i", 0.015, 0.2431, 0.8689], ["C", "2i", 0.1488, 0.1929, 0.9633], ["C", "2i", 0.1832, 0.8751, 0.1797], ["C", "2i", 0.1938, 0.6808, 0.7474], ["C", "2i", 0.2924, 0.1998, 0.531], ["C", "2i", 0.3069, 0.4305, 0.4374], ["C", "2i", 0.3114, -0.0004, 0.6326], ["C", "2i", 0.3205, 0.6254, 0.8415], ["C", "2i", 0.3484, 0.3089, 0.0128], ["C", "2i", 0.4013, 0.3557, 0.5172], ["C", "2i", 0.4054, 0.5738, 0.4204], ["C", "2i", 0.4776, 0.2606, 0.11], ["H", "2i", 0.0185, 0.449, 0.6454], ["H", "2i", 0.028, 0.6331, 0.0877], ["H", "2i", 0.0541, 0.1837, 0.0413], ["H", "2i", 0.1078, 0.4358, 0.2242], ["H", "2i", 0.1106, 0.2526, 0.7916], ["H", "2i", 0.1442, 0.9995, 0.2241], ["H", "2i", 0.1276, 0.2145, 0.5536], ["H", "2i", 0.1565, 0.8061, 0.7906], ["H", "2i", 0.1466, 0.0027, 0.6565], ["H", "2i", 0.1915, 0.0688, 0.9201], ["H", "2i", 0.2253, 0.6209, 0.9202], ["H", "2i", 0.2775, 0.8385, 0.2478], ["H", "2i", 0.2823, 0.8815, 0.1033], ["H", "2i", 0.2881, 0.6835, 0.6683], ["H", "2i", 0.2849, 0.1016, 0.4415], ["H", "2i", 0.3187, 0.903, 0.5443], ["H", "2i", 0.3076, 0.4342, 0.0533], ["H", "2i", 0.335, 0.6328, 0.3586], ["H", "2i", 0.359, 0.5003, 0.7988], ["H", "2i", 0.4029, 0.9721, 0.706], ["H", "2i", 0.3818, 0.257, 0.1887], ["H", "2i", 0.4447, 0.3136, 0.9346], ["H", "2i", 0.4829, 0.8651, 0.9303], ["O", "2i", 0.118, 0.3529, 0.38], ["O", "2i", 0.4003, 0.1533, 0.6245]], "relaxed_in": "r²SCAN+rVV10", "starting_structure": "a measured one from the Crystallography Open Database"}, "values": {"mean_charges_e": {"C": 0.16, "H": 0.01, "O": -1.15}, "charges_of_unlike_sites_e": {"C1": 0.48, "C2": 0.04, "C3": 0.03, "C4": -0.03, "C5": 0.03, "C6": 0.53, "C7": 0.5, "C8": 0.48, "C9": 0.03, "C10": 0.03, "C11": 0.0, "C12": -0.02, "C13": 0.03, "H1": 0.02, "H2": -0.02, "H3": -0.01, "H4": 0.02, "H5": 0.0, "H6": 0.0, "H7": 0.02, "H8": -0.01, "H9": 0.02, "H10": -0.02, "H11": -0.01, "H12": 0.02, "H13": 0.0, "H14": 0.02, "H15": 0.03, "H16": 0.03, "H17": -0.02, "H18": 0.07, "H19": 0.01, "H20": 0.04, "H21": 0.0, "H22": 0.0, "H23": -0.02}, "mean_basin_volumes_Å3": {"C": 8.4, "H": 6.7, "O": 13.8}}, "ground_state": {"method": "r²SCAN+rVV10", "program": "our DFT code", "energy_above_hull_meV_per_atom": 111, "magnetic_order": "none"}, "notes_on_the_results": {"notes": ["The remaining notes are on the crystal's structure and ground state.", "Its volume ends 10% smaller than in the measured structure from which it began. The calculation leaves out thermal and zero-point expansion."]}, "run_times": {"this_property": ["Our DFT code, r²SCAN+rVV10 single point with Bader charges (76 atoms, 72 k-points): 37 s on 16 vCPUs (AMD EPYC)."]}}